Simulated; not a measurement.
{"formula": "Rb2SrPaSe4", "space_group": "P2/m", "property": "refractive index and optical absorption", "method": {"name": "r²SCAN+rVV10 by independent particles, moved to HSE06's gap, without excitons, local fields, phonons or spin–orbit coupling", "program": "dft", "known_error": "We have no test on magnets, and in our tests on 54 other crystals with direct gaps over 1.2 eV, it missed the refractive index measured below the gap by 3% on average."}, "notes": ["Spin–orbit coupling, which is left out, splits a partly filled f shell, and may change the gap and this spectrum markedly.", "The onsets share the error of HSE06's gap. We have no test on such magnets, and in our tests on four magnetic dioxides of actinides HSE06 missed the measured gap by 0.3 eV on average.", "The remaining notes are on the crystal's structure and ground state.", "Few compounds of Pa have been made, so a missing competing phase is likelier than usual.", "A partly filled 5f shell has several states in r²SCAN, and a calculation can end in one that is up to 0.1 eV per atom above the lowest, with another gap and another ranking of the magnetic orders.", "r²SCAN puts the filled 5f levels of protactinium too high and the empty ones too low, so the real gap may be much wider than r²SCAN's.", "With spin–orbit coupling a gap in r²SCAN+rVV10 is usually too narrow, so it needn't be nearer the real one than the gap without.", "r²SCAN+rVV10 can choose the wrong magnetic order, or give one to a crystal that really has none."], "caution": "Some of these results are doubtful; see the notes after them.", "values": {"refractive_index_at_long_wavelengths": 2.09, "electronic_permittivity": 4.37, "refractive_index_at_589_nm": 2.18, "refractive_index_at_589_nm_by_polarisation": {"at 38° from c": 2.1, "along b": 2.2, "at 20° from a": 2.23}, "birefringence_at_long_wavelengths": 0.104, "birefringence_at_589_nm": 0.131, "abbe_number": null, "onset_of_direct_absorption_at_1_per_μm_eV": 2.64, "onset_above_band_gap_eV": 0.35, "onset_of_direct_absorption_at_10_per_μm_eV": 4.43, "direct_absorption_at_589_nm_per_μm": 0, "efficiency_of_an_ideal_solar_cell_0.5_μm_thick_by_direct_absorption_percent": 7.4}, "structure": {"cell": {"a": 7.622, "b": 4.387, "c": 8.259, "beta": 107.69}, "sites": [["Rb", "1a", 0, 0, 0], ["Rb", "1e", 0.5, 0.5, 0], ["Sr", "1f", 0, 0.5, 0.5], ["Pa", "1g", 0.5, 0, 0.5], ["Se", "2m", 0.2585, 0, 0.7036], ["Se", "2n", 0.2841, 0.5, 0.2995]], "relaxed_in": "r²SCAN+rVV10", "starting_structure": "a calculated one from the Alexandria database"}, "ground_state": {"method": "r²SCAN+rVV10", "program": "dft", "energy_above_hull_meV_per_atom": 0, "magnetic_order": "antiferromagnetic"}, "notes_on_the_results": {"notes": ["Every transition is moved up by 1.42 eV, which makes the least direct gap 2.30 eV, as in HSE06. That is also its band gap, to within 0.02 eV.", "The transition across r²SCAN+rVV10's least direct gap is forbidden or nearly so: its Kane energy 2|p|²/m is under 0.01 eV. No transition at that point up to 3.0 eV higher has a mean Kane energy of 1 eV.", "Direct absorption that is under 1 per μm, but can still matter in a thick piece, begins at the least direct gap of 2.30 eV.", "Some polarisation reaches 1 per μm at 2.49 eV, and each has done so by 2.84 eV. But they don't all reach it at once until 4.04 eV.", "Up to 9 eV, the mean ε₂, smoothed by 0.1 eV, has a peak of 5.9 at 5.1 eV.", "The mean index rises by 0.0793 from 656 to 486 nm, for an Abbe number of 14.9, which doesn't count, since the crystal absorbs at or near those wavelengths.", "Sunlight (AM1.5G) offers 9.1 mA/cm² above the band gap of 2.29 eV, of which a film 500 nm thick on a mirror, with no reflection at its front, absorbs 4.1. With only the radiative loss of a perfect absorber with that gap, a film's efficiency would be 7.4%. That is as uncertain as the absorption near the edge.", "The shift exceeds the gap that it corrects, so the strength of the absorption near the edge is uncertain. Where that absorption is strong, the index is uncertain too, even at long wavelengths. In a magnet one shift for all transitions is crude, and those within an ion's own shell, which colour many such crystals, are missing. With Pa, spin–orbit coupling could lower the edge by anything from almost nothing to about 1.2 eV, and no value from this spectrum is corrected for that. If p, d or f levels of Pa form a band edge, spin–orbit coupling mixes them, which can brighten a weak or forbidden transition, though not one that parity forbids, and can shrink the spread between polarisations. r²SCAN+rVV10 misplaces the f levels of Pa, so the transitions from or to them are unreliable.", "The remaining notes are on the crystal's structure and ground state.", "The ground state's moments on protactinium are the spins alone, without the orbital moments that spin–orbit coupling brings. The real moments on protactinium, and their order, may be quite different, or they may vanish."]}, "run_times": {"this_property": ["HSE06 single point with band energies (16 atoms, 20 k-points, bands at 8 k-points, spin-polarised): 17 min on 16 vCPUs (Intel Xeon).", "HSE06 single point with band energies (16 atoms, 20 k-points, bands at 8 k-points, spin-polarised): 10 min on 32 vCPUs (Intel Xeon).", "PBEsol+U single point, 3 runs (16 atoms, 6 k-points, spin-polarised): 19 s to 2.5 min each on 4 vCPUs (Intel Xeon), summing to 3.6 min.", "PBEsol+U search for the lowest filling of the orbitals (16 atoms, 6 k-points, spin-polarised, light settings): 6.0 min on 4 vCPUs (Intel Xeon).", "r²SCAN+rVV10 single point with independent-particle optics, 2 runs (16 atoms, 72 k-points, spin-polarised): 67 s (1 k-point for the optics, 61 empty bands) and 30 min (125 empty bands, k·p interpolation between the k-points) on 16 vCPUs (Intel Xeon).", "Together these used 19 vCPU-hours."]}}